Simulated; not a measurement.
{"formula": "Ti4Pd5Al", "space_group": "Pmmm", "property": "magnetic moments under pressure", "method": {"name": "r²SCAN, from cells of slightly less and more volume with the shape and atoms relaxed, at 0 K", "program": "dft", "known_error": "In our tests of r²SCAN on three strongly magnetic metals, the net moment's fall with pressure was within 12% of the measured one in two of them, but three times too small in YFe₂, and in 29 crystals whose d ln m/d ln V was 1 or more, another meta-GGA found no magnetic order in half, and typically differed by a factor of two in the rest."}, "notes": ["The remaining notes are on the crystal's structure and ground state.", "r²SCAN can give a metal moments that are too large, or that the real one lacks, and can choose the wrong order."], "structure": {"cell": {"a": 2.848, "b": 3.793, "c": 14.119}, "sites": [["Ti", "2q", 0, 0, 0.101], ["Ti", "2q", 0, 0, 0.2976], ["Pd", "1f", 0.5, 0.5, 0], ["Pd", "2t", 0.5, 0.5, 0.2011], ["Pd", "2t", 0.5, 0.5, 0.4025], ["Al", "1c", 0, 0, 0.5]], "relaxed_in": "r²SCAN", "starting_structure": "a calculated one from the Alexandria database"}, "values": {"log_moment_slope_with_log_volume": 1.25, "hydrostatic_bulk_modulus_GPa": 162}, "ground_state": {"method": "r²SCAN", "program": "dft", "energy_above_hull_meV_per_atom": 43, "magnetic_order": "antiferromagnetic"}, "notes_on_the_results": {"notes": ["With 2% less and more volume (steps of 0.02 in ln V), and the shape and atoms relaxed, in the same magnetic order, the pressure changes by +3.40 and −3.09 GPa, which is a bulk modulus of 162 GPa. Each 1% of volume changes a by 0.39%, b by 0.24% and c by 0.37%.", "The integral of the spin density's size, which is 0.36 μB per atom, changes by −2.41% when squeezed and by +2.59% when stretched, so d ln m/d ln V is 1.25.", "The remaining notes are on the crystal's structure and ground state.", "The crystal's relaxation began in space group P4/mmm with 10 atoms in the primitive cell, and didn't keep that symmetry."]}, "run_times": {"this_property": ["r²SCAN relaxation in a fixed cell, 8 runs (20 atoms, 288 k-points, spin-polarised): from 47 s to 2.3 min (both of those: 3 steps) on 16 vCPUs, summing to 12 min."]}}